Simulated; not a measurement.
{"formula": "K3Mn2Cl7", "space_group": "I4/mmm", "property": "orbital make-up of the electronic states", "method": {"name": "r²SCAN+U+rVV10 (U = 1.7 eV on Mn), with Löwdin's projections of the states", "program": "our DFT code", "known_error": "In our tests on eleven compounds of Cr to Ni, VASP's U, which acts on other orbitals than our DFT code's, gave the d states 1 to 9 points more of the valence edge, in one made the lowest empty state another band's, and moved the d states' centre up by up to 0.4 eV and the anion's p down by up to 0.6 in the five where those were compared, while another choice of orbitals often changes a share by 10 to 60% of itself."}, "notes": ["Our DFT code projects the states on free atoms' orbitals, made orthogonal by Löwdin's method, and our own script averages over energy, so counts and shares are approximate.", "A shell's centre is the mean energy of the middle 80% of its filled states, over all its element's atoms, and its marks are the means around their 10% and 90% points. Its count includes its share of the bonds, so a formally empty shell has one too.", "Energies are from the valence-band top, and states are counted down to −12 eV, or −17 for K 3p and Cl 3p. A shell may have gaps between its marks, so its centre is a mean and needn't be a level. Weight in a distant band can pull a mark far out, and the centre too.", "The U lowers the filled states of the shell that it acts on and raises the empty ones, so these figures depend on its size.", "The shares of the highest filled and the lowest empty state are means over any states that are degenerate with them. Those within 0.3 eV can differ, since a flatter band nearby can outweigh that state.", "The rest of the states lies in shells that aren't named, such as most elements' outer s, or in no orbital, as between the atoms. Most metals' empty p shells aren't projected on, so their neighbours' counts and shares take in part of that weight.", "The remaining notes are on the crystal's structure and ground state.", "In our tests on five chlorides and bromides, the gap in r²SCAN with a U was up to 1.5 eV too narrow.", "r²SCAN+U+rVV10 can choose the wrong magnetic order, or give one to a crystal that really has none."], "values": {"filled_shells": {"K 3p": {"electrons_per_atom": 6.0, "centre_eV": -12.14, "lower_mark_eV": -12.3, "upper_mark_eV": -12.1}, "Mn 3d": {"electrons_per_atom": 5.2, "centre_eV": -2.52, "lower_mark_eV": -3.9, "upper_mark_eV": -0.4}, "Cl 3p": {"electrons_per_atom": 5.7, "centre_eV": -1.97, "lower_mark_eV": -3.8, "upper_mark_eV": -0.8}}, "shares_within_0.3_eV_of_the_valence_band_top_percent": {"Cl 3p": 59, "Mn 3d": 38, "the rest": 3}, "shares_within_0.3_eV_of_the_conduction_band_bottom_percent": {"Mn 3d": 87, "Cl 3p": 3, "the rest": 10}, "shares_of_the_highest_filled_state_percent": {"Cl 3p": 62, "Mn 3d": 36, "the rest": 2}, "shares_of_the_lowest_empty_state_percent": {"Mn 3d": 67, "Cl 3p": 3, "the rest": 30}}, "structure": {"cell": {"a": 4.997, "c": 25.327}, "sites": [["K", "2a", 0, 0, 0], ["K", "4e", 0, 0, 0.1807], ["Mn", "4e", 0, 0, 0.399], ["Cl", "2b", 0, 0, 0.5], ["Cl", "4e", 0, 0, 0.3014], ["Cl", "8g", 0, 0.5, 0.0964]], "relaxed_in": "r²SCAN+U+rVV10 (U = 1.7 eV on Mn)", "starting_structure": "a calculated one from the Materials Project"}, "ground_state": {"method": "r²SCAN+U+rVV10", "program": "our DFT code", "energy_above_hull_meV_per_atom": 19, "magnetic_order": "antiferromagnetic"}, "notes_on_the_results": {"notes": ["The highest energy at which K 3p holds most of the states is −12.03 eV, and the next band begins 6.90 eV above that."]}, "run_times": {"this_property": ["Our DFT code, r²SCAN+U+rVV10 single point with density of states (24 atoms, 4×4×4 k-mesh, 8×8×8 k-mesh for the density of states, spin-polarised): 82 s on 16 vCPUs (AMD EPYC)."]}}